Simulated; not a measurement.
{"formula": "AuAsTe", "space_group": "P-1", "property": "optical response and colour of a metal", "method": {"name": "r²SCAN+rVV10", "program": "dft", "known_error": "In our tests on 21 metals, its reflectance near 633 nm missed the measured one by 4 percentage points in the median, but by 19 to 28 in copper, TiN and AuAl₂, and in an earlier test by 38 in VN."}, "notes": ["The spectrum is that of independent particles, without local fields or spin–orbit coupling. The free electrons' damping isn't calculated, but taken as 0.1 eV. The transitions between bands are smeared by 0.1 eV, and their lifetimes, which would smooth peaks and dips, are left out.", "r²SCAN+rVV10 puts the filled d bands of Au too high, so any transitions from them begin too low, in a true metal by some tenths of an eV. Local fields would change ε most for light polarised perpendicular to its layers.", "The lowest plasmon is taken as the first energy at which ε₁ rises through zero with an ε₂ under 2, or under 5 if that zero is sharp. The strongest peak of energy loss can lie far higher. Over 8 eV ε₁ often grazes zero, so the plasmon can be many eV wide, and another zero could have counted. Its energy hasn't been tested against measurement."], "structure": {"cell": {"a": 4.057, "b": 6.185, "c": 6.547, "alpha": 104.95, "beta": 97.78, "gamma": 100.66}, "sites": [["Au", "2i", 0.0514, 0.2216, 0.4491], ["As", "2i", 0.5222, 0.9259, 0.7998], ["Te", "2i", 0.3632, 0.6552, 0.252]], "relaxed_in": "r²SCAN+rVV10", "starting_structure": "a calculated one from the Alexandria database"}, "values": {"unscreened_plasma_energy_of_free_electrons_eV": 4.02, "least_unscreened_plasma_energy_over_polarisations_eV": 1.9, "polarisation_of_plasmon_and_onset": "in the direction in which the crystal conducts best", "lowest_plasmon_eV": 16.29, "interband_onset_eV": null, "reflectance_percent": {"450 nm": 49, "550 nm": 46, "633 nm": 49, "650 nm": 50}, "permittivity_at_633_nm": {"ε1": 5.1, "ε2": 13}, "dip_in_reflectance": {"wavelength_nm": 550, "reflectance_percent": 46}, "interband_ε2": {"0.5 eV": 19, "0.75 eV": 13, "1 eV": 17, "1.25 eV": 22, "1.5 eV": 18, "2 eV": 12, "3 eV": 19, "5 eV": 7.7}, "colour_CIELAB": {"L*": 74, "a*": 2, "b*": -1, "C*": 2}, "sunlight_absorbed_by_an_opaque_piece_percent": 49, "daylight_through_a_10_nm_film_percent": 29, "width_of_hyperbolic_range_eV": 0.17, "absorption_of_a_small_sphere_in_water_um2_per_um3": {"400 to 700 nm": 13, "700 to 1350 nm": 4.2}, "mean_interband_ε2_from_800_to_2500_nm": 18}, "ground_state": {"method": "r²SCAN+rVV10", "program": "dft", "energy_above_hull_meV_per_atom": 70, "magnetic_order": "none"}, "notes_on_the_results": {"notes": ["A reflectance is a flat surface's at normal incidence, and the colour is that of its mirror reflection in daylight. They and ε are means over polarisations. The film is free-standing, and the sunlight is AM1.5G. The sphere is far smaller than the wavelength, and a value for a range is a mean over photon energy. The dip is the lowest clear local minimum from 390 to 750 nm, and its place is only rough.", "The crystal is so anisotropic that the film is calculated from the whole tensor of ε, and not from its mean. The film's value is the daylight that passes through flat grains which are much wider than the wavelength, averaged over all their orientations, for unpolarised light that falls face on. A single crystal 10 nm thick would pass 22 to 33%, depending on its orientation. A film whose grains are far smaller than its thickness would pass 29%, by Bruggeman's effective medium. We haven't tested either model of the grains against a measured film, and grains of a size between them can give a value outside both.", "The free electrons' plasma energy is 4.02 eV (5.8 at 41° from a, 3.4 at 49° from a and 1.9 at 12° from b). The plasmon is given for light polarised in the direction in which the crystal conducts best. That polarisation's ε₁ first rises through zero at 4.61 eV, but with an ε₂ of 6.8 that is too damped to count as a plasmon. The lowest zero that is sharp, or has little loss, is the plasmon at 16.29 eV.", "Up to 8 eV, the mean ε₂ of the transitions between bands has local peaks of 22 at 1.3 eV and 19 at 3.0 eV. For light polarised in the direction in which the crystal conducts best, the ε₂ of the transitions between bands is already over 1 at 0.3 eV, the lowest energy that is looked at, so no onset is given. A clear window, in which it stays under 1 just above the plasmon, is looked for only where the plasmon lies under 5 eV.", "At 633 nm, by axis, ε is −9.8 + 15i at 39° from a, 6.8 + 14i at 50° from c and 18 + 9.3i at 13° from b. Depending on the polarisation, the reflectance runs from 42 to 63%, a contrast of 21 points.", "The absorption of a small sphere of it in water has no strong, clear peak between 0.5 and 5 eV, but rises to 71 μm² per μm³ by 5 eV. The sphere's plasmon needs ε₁ near −3.5 and a small ε₂.", "From 0.60 eV to 0.77 eV the crystal is hyperbolic: ε₁ is negative for one polarisation and positive for another, and in both larger in size than ε₂. The loss matters least at 0.68 eV, where ε is −48 + 36i at 26° from a and 11 + 8.5i at 18° from b. Its lower end is set by the positive ε₁, and just beyond it ε is 9.7 + 9.8i at 17° from b. Its upper end is set by the negative ε₁, and just beyond it ε is −30 + 30i at 23° from a."]}, "run_times": {"this_property": ["r²SCAN+rVV10 single point with independent-particle optics (6 atoms, 432 k-points, 94 bands, k·p interpolation between the k-points): 30 s on 16 vCPUs (AMD EPYC)."]}}